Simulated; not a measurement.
{"formula": "SrSnO3", "space_group": "I4/mcm", "property": "vacancy", "of": {"defect": "Sr vacancy", "charge": 0}, "method": {"name": "r²SCAN supercell, relaxed in a fixed cell", "program": "dft", "known_error": "In 25 pure metals the vacancy's energy was 0.3 eV from the measured one on average and up to 1.1 eV off, and five vacancies other than O's in compounds with a gap were 0.2 to 1.1 eV too low; no alloy or metallic compound was checked, and of magnetic compounds only two oxides, whose O vacancies were 0.3 and 0.9 eV too high."}, "notes": ["It is in a supercell of 80 atoms that repeats every 11.4 Å.", "In the compound the chemical potential of Sr is at most its element's, and wherever it is lower, the vacancy costs less by as much.", "Only the neutral defect was calculated, though in a crystal with a gap a charged one may cost less.", "The values leave out spin–orbit coupling.", "The remaining notes are on the crystal's structure and ground state.", "A real form can lie above another if it is made at high pressure or temperature. DFT can also misrank two forms, as r²SCAN puts rutile above anatase, and hcp Co above bcc.", "The gap in r²SCAN is typically 20 to 30% too narrow, by our tests."], "caution": "Some of these results are doubtful; see the notes after them.", "structure": {"cell": {"a": 5.675, "c": 8.225}, "sites": [["Sr", "4b", 0, 0.5, 0.25], ["Sn", "4c", 0, 0, 0], ["O", "4a", 0, 0, 0.25], ["O", "8h", 0.1979, 0.6979, 0]], "relaxed_in": "r²SCAN", "starting_structure": "a calculated one from the Materials Project"}, "values": {"formation_energy_with_its_atom_put_in_its_element_eV": 9.96, "the_same_with_no_atom_moved_eV": 11.04, "element_as": "fcc Sr (space group Fm-3m, ferromagnetic in r²SCAN, unlike the real metal; the moments lower that metal by about 8 meV per Sr atom)", "change_of_net_moment_muB": 0.0}, "ground_state": {"method": "r²SCAN", "program": "dft", "energy_above_hull_meV_per_atom": 7, "magnetic_order": "none"}, "notes_on_the_results": {"notes": ["Another defect let the crystal relax to a form that is 4 meV per atom lower, so the crystal is unstable at 0 K.", "Relaxing moves the nearest atoms: 8 O by 0.04 to 0.32 Å outwards.", "The crystal's gap in r²SCAN is 2.55 eV, and the vacancy leaves 2.0 holes in the valence band or near it. Electrons or holes crowd the band of so small a cell, and an estimate of that, 0.09 eV, has been taken off the energy.", "Many real oxides, nitrides and halides trap a hole on one or two anions beside a cation's vacancy, and a functional without exact exchange tends to spread it. So such a vacancy's empty levels may lie much deeper in the gap, and nothing here shows that it is a shallow acceptor.", "The vacancy is set against the supercell relaxed without it, which lies 0.07 eV under the undistorted crystal. A learned potential (PET-OMat) finds the crystal itself ready to distort, as DFT does, so DFT started from the undistorted crystal. There was no general search for other minima, and one may be lower. Four further starting structures for DFT had a new bond between two of the vacancy's anions. Those gave no clearly lower form. Also relaxed: the same site from a starting structure with bonded anions, 0.38 eV higher (its largest move is O's 0.84 Å and its shortest new contact is O–O at 1.52 Å); the same site from a starting structure with bonded anions, 0.54 eV higher (its largest move is O's 1.62 Å and its shortest new contact is O–O at 1.53 Å); the same site from a starting structure with bonded anions, 0.62 eV higher (its largest move is O's 1.57 Å and its shortest new contact is O–O at 1.53 Å); the same site from a starting structure with bonded anions, 0.71 eV higher.", "The remaining notes are on the crystal's structure and ground state.", "The crystal lies 7 meV per atom above another structure of this formula, a measured one (COD 9014162) in space group Pnma."]}, "run_times": {"this_property": ["The learned potential PET-OMat, relaxations of a supercell with a vacancy (79 atoms, 1 defect position): 60 s on 16 vCPUs (Intel Xeon).", "r²SCAN relaxation in a fixed cell, 6 runs (2×2×2 k-mesh): from 37 s (80 atoms, 5 steps) to 1.8 min (79 atoms, 12 steps) on 16 vCPUs (AMD EPYC), summing to 6.2 min.", "r²SCAN single point, 12 runs: from 22 s (79 atoms, 16 k-points) to 62 s (79 atoms, 2×2×2 k-mesh, spin-polarised) on 16 vCPUs (AMD EPYC), summing to 9.0 min.", "r²SCAN single point, 3 runs: from 7 s (10 atoms, 4×4×4 k-mesh) to 44 s (79 atoms, 2×2×2 k-mesh) on 4 vCPUs (AMD EPYC), summing to 59 s.", "Together these used 4.4 vCPU-hours.", "Its runs, timed or not, include those on the perfect crystal, but not any shared ones behind its element's energy."]}}